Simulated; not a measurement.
{"formula": "Hg4TeSe2S", "space_group": "I-42m", "property": "phonon spectrum", "method": {"name": "harmonic phonons by finite displacements in r²SCAN+rVV10", "program": "Our DFT code for the forces and phonopy 4.13 for the interpolation, with our own scripts for the force constants and sums", "known_error": "In our tests of r²SCAN, 11 of 136 crystals with a measured structure had an imaginary mode, and in 7 crystals whose lowest mode was at 20i to 73i cm⁻¹, VASP's lay within 9 cm⁻¹ of it."}, "notes": ["The force constants are from frozen waves at 4 distinct wavevectors, on a superlattice that is at least 12 Å across. The softest waves were calculated again with more k-points.", "The electrons are smeared by 0.15 eV, which weakens any anomaly that comes from the Fermi surface.", "The zone's boundary is listed only where a wave doubles the cell.", "In a metal an imaginary mode can depend on the functional: in our test on a compound without moments, one of about 70i cm⁻¹ in r²SCAN was a real 75 in PBEsol.", "The k-points can move a metal's low modes far: in our tests a denser mesh raised one by half in one metal, and made a large imaginary one real in another.", "The dispersion's lines are in the reciprocal axes of the conventional cell, and run from Γ up to the wave that doubles the primitive cell. A point with * is interpolated, which is least sure for the lowest branches, and can make a real mode imaginary. A mode with * that lies below the lowest calculated one may be the interpolation's own error.", "A negative frequency is an imaginary one.", "Wavevectors q are in the reciprocal axes of the conventional cell.", "The values leave out spin–orbit coupling."], "caution": "Some of these results are doubtful; see the notes after them.", "values": {"has_imaginary_modes": true, "most_imaginary_frequency_cm-1": -6, "most_imaginary_at": "q = (0, 0, 1)", "highest_frequency_cm-1": 252, "optical_frequencies_at_gamma_cm-1": [9, 9, 20, 20, 26, 30, 87, 88, 97, 115, 116, 116, 150, 150, 153, 168, 168, 169, 242, 242, 244], "frequencies_at_zone_boundary_cm-1": {"q = (0, 0, 1)": [-6, 7, 7, 14, 22, 22, 22, 22, 68, 68, 95, 96, 130, 130, 136, 147, 147, 166, 166, 166, 166, 240, 240, 252], "q = (1/2, 1/2, 0)": [16, 16, 18, 18, 19, 20, 28, 30, 79, 79, 85, 85, 127, 127, 131, 144, 146, 158, 161, 166, 172, 241, 242, 245], "q = (1/2, 0, 1/2)": [18, 18, 21, 22, 24, 27, 28, 31, 70, 72, 83, 89, 126, 131, 135, 154, 156, 161, 164, 165, 166, 246, 246, 251]}, "dispersion_cm-1": {"(ζ, 0, 0)": {"ζ = 0": [0, 0, 0, 9, 9, 20, 20, 26, 30, 87, 88, 97, 115, 116, 116, 150, 150, 153, 168, 168, 169, 242, 242, 244], "ζ = 1/4*": [4, 12, 15, 21, 22, 23, 25, 31, 38, 86, 86, 94, 120, 123, 128, 150, 153, 156, 163, 167, 169, 244, 245, 246], "ζ = 1/2*": [-10, 21, 22, 24, 24, 27, 29, 33, 66, 79, 79, 91, 127, 131, 134, 154, 157, 161, 163, 165, 165, 246, 247, 251], "ζ = 2/3*": [-11, 18, 20, 23, 26, 29, 30, 31, 71, 72, 80, 92, 129, 132, 133, 153, 156, 159, 164, 167, 168, 244, 249, 249], "ζ = 3/4*": [-10, 14, 16, 20, 25, 29, 29, 29, 69, 69, 86, 93, 131, 132, 132, 151, 154, 161, 164, 168, 168, 243, 246, 250], "ζ = 1": [-6, 7, 7, 14, 22, 22, 22, 22, 68, 68, 95, 96, 130, 130, 136, 147, 147, 166, 166, 166, 166, 240, 240, 252]}, "(ζ, ζ, 0)": {"ζ = 0": [0, 0, 0, 9, 9, 20, 20, 26, 30, 87, 88, 97, 115, 116, 116, 150, 150, 153, 168, 168, 169, 242, 242, 244], "ζ = 1/8*": [8, 11, 15, 15, 19, 21, 26, 26, 31, 87, 87, 96, 118, 120, 124, 150, 150, 155, 164, 168, 169, 243, 244, 244], "ζ = 1/4*": [11, 12, 17, 18, 22, 26, 28, 30, 48, 86, 86, 92, 124, 125, 133, 149, 153, 157, 162, 165, 168, 244, 245, 245], "ζ = 3/8*": [12, 16, 17, 21, 21, 23, 26, 33, 65, 84, 85, 88, 127, 127, 133, 147, 149, 158, 160, 167, 170, 243, 243, 245], "ζ = 1/2": [16, 16, 18, 18, 19, 20, 28, 30, 79, 79, 85, 85, 127, 127, 131, 144, 146, 158, 161, 166, 172, 241, 242, 245]}, "(0, 0, ζ)": {"ζ = 0": [0, 0, 0, 9, 9, 20, 20, 26, 30, 87, 88, 97, 115, 116, 116, 150, 150, 153, 168, 168, 169, 242, 242, 244], "ζ = 1/4*": [6, 6, 12, 12, 19, 20, 20, 23, 29, 88, 89, 96, 118, 118, 119, 150, 150, 155, 167, 167, 169, 242, 242, 246], "ζ = 1/2*": [11, 11, 15, 15, 17, 20, 20, 23, 38, 86, 92, 94, 123, 123, 127, 149, 149, 159, 167, 167, 168, 241, 241, 248], "ζ = 3/4*": [7, 9, 9, 17, 19, 19, 22, 22, 54, 79, 94, 95, 128, 128, 134, 148, 148, 164, 166, 166, 166, 240, 240, 251], "ζ = 1": [-6, 7, 7, 14, 22, 22, 22, 22, 68, 68, 95, 96, 130, 130, 136, 147, 147, 166, 166, 166, 166, 240, 240, 252]}}, "density_of_states": {"bin_width_cm-1": 20, "percent_of_modes": [12, 21, 1, 5, 10, 0, 12, 12, 13, 0, 0, 0, 12], "percent_imaginary": 0.6}, "mean_frequency_cm-1": null, "zero_point_energy_meV_per_atom": null, "vibrational_entropy_J_per_K_mol_atoms": null, "isochoric_heat_capacity_J_per_K_mol_atoms": null}, "structure": {"cell": {"a": 6.181, "c": 12.323}, "sites": [["Hg", "8i", 0.2331, 0.2331, 0.374], ["Te", "2a", 0, 0, 0], ["Se", "4d", 0, 0.5, 0.25], ["S", "2b", 0, 0, 0.5]], "relaxed_in": "r²SCAN+rVV10", "starting_structure": "a calculated one from the Alexandria database"}, "ground_state": {"method": "r²SCAN+rVV10", "program": "our DFT code", "energy_above_hull_meV_per_atom": 30, "magnetic_order": "none"}, "notes_on_the_results": {"notes": ["There are imaginary modes at 1 of the 4 wavevectors that were calculated. The lowest calculated mode is 6i cm⁻¹ at the zone-boundary point q = (0, 0, 1). It has 87% of its kinetic energy on Hg and 13% on Se, and moves the atoms mostly perpendicular to c. Hg moves furthest. So the crystal, as calculated, would probably distort at 0 K, unless zero-point motion prevents it. Heat can make such a structure stable, which harmonic phonons can't show.", "The sums over the modes don't count as values, since they need every mode to be real. With every imaginary mode, which is 0.6% of all, taken as a real one of the same size, the sums over the zone give a mean frequency of 107 cm⁻¹, a zero-point energy of 19.9 meV per atom, and at 298 K an entropy of 51.5 and a heat capacity of 24.1 J/(K·mol of atoms). The lowest gap in the spectrum runs from 97 to 115 cm⁻¹.", "It's calculated as a metal, without LO–TO splitting, so if the real crystal has a gap, the top of each band of modes may be too low.", "The remaining notes are on the crystal's structure and ground state.", "The ground state's bands, in r²SCAN+rVV10, touch or overlap only slightly, and that functional can close a real gap."]}, "run_times": {"this_property": ["Our DFT code, r²SCAN+rVV10 single point (8 atoms, 8×8×8 k-mesh): 44 s on 4 vCPUs (AMD EPYC).", "Our DFT code, r²SCAN+rVV10 single point, 59 runs: from 29 s (8 atoms, 8×8×8 k-mesh) to 2.3 min (16 atoms, 512 k-points) on 16 vCPUs (AMD EPYC), summing to 82 min.", "phonopy, phonon spectrum and thermal properties from given force constants (8 atoms): 2 s on 4 vCPUs (AMD EPYC).", "phonopy, phonon density of states from given force constants (8 atoms): 2 s on 4 vCPUs (AMD EPYC).", "phonopy, phonon dispersion from given force constants (8 atoms): 2 s on 4 vCPUs (AMD EPYC).", "Together these used 22 vCPU-hours."]}}